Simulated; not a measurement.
{"formula": "TbPd2Si", "space_group": "Pnma", "property": "plasma frequency and Fermi velocity", "method": {"name": "r²SCAN", "program": "Our DFT code and BoltzTraP2 26.3.1", "known_error": "In our tests on 28 metals, its plasma frequencies missed the measured ones by 13% in the median and were mostly too high, most of all in the magnets Fe and FeSn, at 1.7 and 2.6 times the measured."}, "notes": ["BoltzTraP2 interpolated the bands from 882 irreducible k-points. The sums over the Fermi surface are at 300 K, without spin–orbit coupling. The plasma frequency is Drude's, unscreened. All electrons are taken to have one mean free path λ, which isn't calculated. Correlations that make electrons heavier are left out.", "The remaining notes are on the crystal's structure and ground state.", "Tb is calculated as trivalent, with its 4f electrons held in the core, so their moment and levels are left out. Its PAW file is pslibrary's, regenerated with an added f projector that was set by agreement with VASP."], "values": {"plasma_frequency_eV": 2.39, "rms_fermi_velocity_1e5_m_per_s": 3.35, "resistivity_times_mean_free_path_1e-16_ohm_m2": 31.0, "lowest_plasma_frequency_eV": 1.84, "highest_plasma_frequency_eV": 2.82, "resistivity_times_mean_free_path_along_best_axis_1e-16_ohm_m2": 23.0, "resistivity_times_mean_free_path_along_worst_axis_1e-16_ohm_m2": 50.7}, "structure": {"cell": {"a": 7.342, "b": 6.915, "c": 5.532}, "sites": [["Tb", "4c", 0.0293, 0.25, 0.1441], ["Pd", "8d", 0.177, 0.0518, 0.593], ["Si", "4c", 0.3771, 0.25, 0.8552]], "relaxed_in": "r²SCAN", "starting_structure": "a calculated one from the Materials Project"}, "ground_state": {"method": "r²SCAN", "program": "our DFT code", "energy_above_hull_meV_per_atom": 0, "magnetic_order_without_4f_moments": "none"}, "notes_on_the_results": {"notes": ["The plasma frequency is 2.82 eV along b, 2.41 along a and 1.84 along c, with a root mean square of 2.39. On their own k-mesh, these sums have 0.34 states per eV and atom at the Fermi level.", "The resistivity times λ is 23.0 × 10⁻¹⁶ Ω m² along b, 29.7 along a and 50.7 along c, with a harmonic mean of 31.0."]}, "run_times": {"this_property": ["Our DFT code, r²SCAN single point with band energies, 8 runs (16 atoms, 160 k-points): from 17 s (bands at 60 k-points) to 48 s (bands at 441 k-points) on 16 vCPUs (AMD EPYC), summing to 4.1 min.", "BoltzTraP2, band interpolation and Boltzmann transport, 4 runs (16 atoms): from 2 s (6 bands, 60 irreducible k-points) to 6 s (7 bands, 882 irreducible k-points) on 4 vCPUs (AMD EPYC), summing to 13 s.", "Together these used 66 vCPU-minutes."]}}